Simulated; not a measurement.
{"formula": "Sr3Cr2O8", "space_group": "R-3m", "property": "relaxed structure and ground state", "method": {"name": "revPBE", "program": "dft", "in_general": "The crystal is relaxed with density functional theory in a plane-wave PAW code, using revPBE, a GGA functional, with spin. DFT starts from a learned potential's guess (PET-MAD or PET-OMat) where that lies near the starting structure, and from the starting structure too where the guess goes far. A few collinear magnetic orders are tried wherever a moment survives, and the relaxation keeps the starting symmetry unless such an order lowers it. All this is at 0 K, for perfectly ordered crystals, without zero-point energy, spin–orbit coupling, a Hubbard U or long-range dispersion forces.", "caveats": ["The ground state's runs didn't search the filling of the open d or f shell, so a state of lower energy, perhaps with a gap, may have been missed."]}, "values": {"volume_Å3_per_atom": 14.76, "density_g_per_cm3": 4.28, "formation_energy_eV_per_atom": -2.366, "band_gap_eV": 0.0, "magnetic_order": "ferromagnetic", "net_spin_moment_μB_per_formula_unit": 2.0, "largest_atomic_spin_moment_μB": 0.74}, "structure": {"cell": {"a": 5.706, "c": 20.414}, "sites": [["Sr", "3a", 0, 0, 0], ["Sr", "6c", 0, 0, 0.2033], ["Cr", "6c", 0, 0, 0.4058], ["O", "6c", 0, 0, 0.323], ["O", "18h", 0.1693, 0.8307, 0.1009]], "relaxed_in": "revPBE", "starting_structure": "a measured one from the Crystallography Open Database", "before_relaxation": {"space_group": "R-3m", "cell": {"a": 5.562, "c": 20.221}, "sites": [["Sr", "3a", 0, 0, 0], ["Sr", "6c", 0, 0, 0.203], ["Cr", "6c", 0, 0, 0.405], ["O", "6c", 0, 0, 0.323], ["O", "18h", 0.164, 0.836, 0.103]]}}, "measured": ["Measured at an unlisted temperature: a = 5.562 Å and c = 20.221 Å (Cuno and Müller-Buschbaum, Zeitschrift für anorganische und allgemeine Chemie, 1989; COD 2002131). The relaxed volume is 6.2% larger. In the measured cell, the relaxed fractional coordinates put every atom within 0.07 Å of its measured place."], "notes_on_the_results": {"notes": ["Relaxed Sr₃Cr₂O₈: space group R-3m, 13 atoms in the primitive cell, 14.76 Å³ per atom, 4.28 g/cm³", "Neighbours: Sr1 has 12 O (6 at 2.65 and 6 at 3.30 Å) [distorted SrO₁₂ icosahedron]. Sr2 has 10 O (1 at 2.44, 3 at 2.68 and 6 at 2.91 Å). Cr has 4 O (1 at 1.69 and 3 at 1.72 Å) [CrO₄ tetrahedron]. O1 has 1 Cr at 1.69 Å and 4 Sr (1 at 2.44 and 3 at 3.30 Å). O2 has 1 Cr at 1.72 Å and 4 Sr (1 at 2.65, 1 at 2.68 and 2 at 2.91 Å). The shortest Sr–Cr distance is 3.50 Å, Sr–Sr 3.62 Å and Cr–Cr 3.85 Å.", "Formation energy: −2.366 eV per atom, from fcc Sr (space group Fm-3m, ferromagnetic in revPBE, unlike the real metal), antiferromagnetic bcc Cr (space group Im-3m) and O₂ molecules.", "Magnetism: ferromagnetic, with a net moment of 2.00 μB per formula unit (μ₀M = 0.121 T). The moments within atomic spheres, whose radii are about 0.4 of each atom's shortest bond and so grow with it, are Cr 0.74 μB.", "This is the lowest state found from 18 collinear starts. On the structure relaxed from parallel spins, rougher runs with fewer k-points give the states these energies in meV per Cr, by the share of Cr–Cr pairs that are opposed: parallel, 0; none at 3.85 Å and all at 4.43 Å, +10.8; all at 3.85 Å and none at 4.43 Å, +12.2; none at 3.85 Å and 1/3 at 4.43 Å, +15.1. With the full k-points, and relaxed only where that promised a gain, the best other state lies 10.5 meV per Cr higher. The list leaves out further states, from +17.3 up.", "The Cr ions lie on a symmetry axis with their d level partly filled. Uniform strains that split it led to no clearly lower state, but no run started from a Jahn–Teller distortion that alternates from ion to ion. So revPBE could have missed a gap that needs such a distortion, or an order of the orbitals or charges.", "Band gap (revPBE): none, so it is a metal. The density of states at the Fermi level, averaged over about 0.1 eV, is 0.79 per eV per atom. Its spin polarisation is 100%, in favour of the majority spin. It is a half-metal: the minority spin has a gap of 3.44 eV, with the Fermi level 2.66 eV above the gap's lower edge."]}, "run_times": {"this_calculation": ["revPBE single point, 18 runs: from 3 s (13 atoms, 108 k-points, light settings) to 29 s (13 atoms, 108 k-points, spin-polarised, light settings) on 4 vCPUs, summing to 3.6 min.", "revPBE single point, 8 runs (spin-polarised): from 5 s (26 atoms, 54 k-points, light settings) to 77 s (26 atoms, 392 k-points) on 16 vCPUs, summing to 2.7 min.", "revPBE relaxation, 3 runs (13 atoms, spin-polarised): from 28 s (245 k-points, 7 steps) to 3.4 min (200 k-points, 10 steps) on 16 vCPUs, summing to 4.7 min.", "revPBE single point with band energies, 3 runs (13 atoms, 784 k-points, spin-polarised): from 16 s (bands at 11 k-points) to 37 s (bands at 154 k-points) on 16 vCPUs (Intel Xeon), summing to 72 s.", "Together these used 2.5 vCPU-hours."]}}